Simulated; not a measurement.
{"material": "amorphous Tb₁O₀.₉₁N₀.₃₉ on GaAs", "family": "amorphous insulators on silicon, germanium and other cubic channels", "design": {"channel": "GaAs", "host": "Tb", "guest": null, "share": 0.5, "nitrogen": 0.3}, "what": "one periodic stack of amorphous Tb₁O₀.₉₁N₀.₃₉ and GaAs(001), with two interfaces", "formula": "Ga48Tb54As40N24O57", "method": "A stack is periodic, with two abrupt interfaces on GaAs(001), and has no native oxide, interlayer, hydrogen or fixed charge. Both of the channel's faces end in Ga. The insulator has just enough extra anions to take the electrons of the faces' cut bonds. The insulator was melted and quenched between the faces by the learned potential PET-MAD, with every mass set to 25 u, under restraints that keep the channel whole, its back bonds free of anions, the anions apart and the film unpolarised. Then r²SCAN relaxed it for up to about eight steps at one k-point, with the channel's inner planes held, and lined up the two sides by the potentials at their atoms. The insulator's edges are medians over 6 cells of the glass alone, which PET-MAD quenched and r²SCAN relaxed. They are from PBE0 with 1/ε∞ of exact exchange, in one snapshot of PET-MAD's zero-point and 300 K vibrations. The channel's edges are HSE06's at r²SCAN's lattice, with the valence edge raised as spin–orbit coupling raises r²SCAN's. The code is our DFT code, but for the channel's lattice and spin–orbit shift and the glass's ε∞, which are VASP's.", "check_against_measurements": {"summary": "This method failed its check, against internal photoemission from one group on 12 channels and photoemission from seven groups on silicon. Between channels, a change in the insulator's conduction edge over the channel's valence edge was 0.68 eV off (root mean square), where 0.5 was allowed and predicting no change gives 0.70. A change of insulator was 0.69 eV off for electrons, against 0.64, and 0.87 for holes, against 0.92. Without silica, both were about twice as far off as predicting no change. Against internal photoemission, the conduction edges of insulators other than silica lay 0.5 eV too low on silicon, on average, and 0.5 eV too high on germanium. Barriers for holes were 0.7 eV too high on average, and Al₂O₃'s and HfO₂'s on silicon 0.9 to 2.3 eV too high. Nine of the alloy channels weren't compared, SiGe among them. The channel's gap, which the barrier for electrons subtracts, is unchecked, as are the density, the permittivity and the bonds.", "properties": {}}, "known_limit": "Where our DFT code holds a lanthanide's 4f shell in the core, it uses pslibrary's PAW files with an added f projector. That projector was set by agreement with VASP, so a repeat in VASP isn't wholly independent.", "caveats": ["The potential feels no long-range field, and it sets where the ions near the interface end up, and so the interface's dipole. Melting eight pairs again in r²SCAN moved their mean barriers by up to 0.7 eV, and the standard errors leave that out.", "A stack has a gap if r²SCAN gives it over 0.3 eV at its one k-point. The others are averaged in, and the mean is unsound if they are the majority.", "The learned potential treated Tb as Y. DFT has Tb with its 4f shell in the core, so the edges leave out any 4f levels.", "By our own rule, a cell is partly crystallised if its cations' strongest Bragg peak is over half a perfect crystal's. Glassy ones have 0.15 to 0.4 of it, and some lie between.", "The hybrid's gaps of these glasses can miss those of real films by about 2 eV either way. Silica's is 9.9 eV against a measured 8.9 (Afanas'ev and Stesmans, 2000)."], "this_stack": {"electron_barrier_ev": 0.897, "hole_barrier_ev": 1.067, "r2scan_gap_at_one_k_point_ev": 1.591}, "mean_of_all_stacks": {"electron_barrier_ev": 1.064, "hole_barrier_ev": 0.901, "percent_with_a_gap": 80.0}, "partly_crystallised": false, "strongest_bragg_peak_of_the_cations": 0.432, "mean_atom_of_the_channel_faces": {"bonds_to_insulator_anions": 1.812, "bonds_to_insulator_cations": 0.188, "bonds_along_the_face": 0.0, "share_with_under_four_bonds": 0.188}, "largest_force_left_ev_angstrom": 0.089, "quench_ps": 13.8, "structure_from_learned_potential": {"lattice_angstrom": [[11.336, 0.0, 0.0], [0.0, 11.336, 0.0], [0.0, 0.0, 32.457]], "sites_fractional": [["Ga", 0.9964, 0.0282, 0.4345], ["Ga", 0.196, 0.2215, 0.4251], ["Ga", 0.0006, 0.4925, 0.442], ["Ga", 0.2894, 0.7727, 0.4374], ["Ga", 0.5021, 0.9667, 0.4445], ["Ga", 0.7658, 0.28, 0.4392], ["Ga", 0.5037, 0.5005, 0.4426], ["Ga", 0.8085, 0.792, 0.4464], ["As", 0.1214, 0.3875, 0.3903], ["As", 0.3758, 0.1247, 0.3977], ["As", 0.131, 0.8825, 0.3959], ["As", 0.3818, 0.6226, 0.3952], ["As", 0.6239, 0.3817, 0.3949], ["As", 0.867, 0.1399, 0.3911], ["As", 0.6392, 0.8694, 0.3977], ["As", 0.8885, 0.6365, 0.3976], ["Ga", 0.9989, 0.2532, 0.3475], ["Ga", 0.2541, 0.002, 0.3501], ["Ga", 0.0068, 0.7554, 0.3506], ["Ga", 0.2557, 0.5056, 0.3484], ["Ga", 0.4983, 0.2518, 0.351], ["Ga", 0.7483, 0.0008, 0.3503], ["Ga", 0.508, 0.7517, 0.3512], ["Ga", 0.7555, 0.5077, 0.3516], ["As", 0.125, 0.125, 0.3056], ["As", 0.375, 0.375, 0.3056], ["As", 0.125, 0.625, 0.3056], ["As", 0.375, 0.875, 0.3056], ["As", 0.625, 0.125, 0.3056], ["As", 0.875, 0.375, 0.3056], ["As", 0.625, 0.625, 0.3056], ["As", 0.875, 0.875, 0.3056], ["Ga", 0.0, 0.0, 0.262], ["Ga", 0.25, 0.25, 0.262], ["Ga", 0.0, 0.5, 0.262], ["Ga", 0.25, 0.75, 0.262], ["Ga", 0.5, 0.0, 0.262], ["Ga", 0.75, 0.25, 0.262], ["Ga", 0.5, 0.5, 0.262], ["Ga", 0.75, 0.75, 0.262], ["As", 0.125, 0.375, 0.2183], ["As", 0.375, 0.125, 0.2183], ["As", 0.125, 0.875, 0.2183], ["As", 0.375, 0.625, 0.2183], ["As", 0.625, 0.375, 0.2183], ["As", 0.875, 0.125, 0.2183], ["As", 0.625, 0.875, 0.2183], ["As", 0.875, 0.625, 0.2183], ["Ga", 0.0, 0.25, 0.1746], ["Ga", 0.25, 0.0, 0.1746], ["Ga", 0.0, 0.75, 0.1746], ["Ga", 0.25, 0.5, 0.1746], ["Ga", 0.5, 0.25, 0.1746], ["Ga", 0.75, 0.0, 0.1746], ["Ga", 0.5, 0.75, 0.1746], ["Ga", 0.75, 0.5, 0.1746], ["As", 0.125, 0.125, 0.131], ["As", 0.375, 0.375, 0.131], ["As", 0.125, 0.625, 0.131], ["As", 0.375, 0.875, 0.131], ["As", 0.625, 0.125, 0.131], ["As", 0.875, 0.375, 0.131], ["As", 0.625, 0.625, 0.131], ["As", 0.875, 0.875, 0.131], ["Ga", 0.9913, 0.0054, 0.0857], ["Ga", 0.2581, 0.2458, 0.0877], ["Ga", 0.9945, 0.5109, 0.0886], ["Ga", 0.2406, 0.757, 0.0849], ["Ga", 0.4929, 0.0043, 0.0864], ["Ga", 0.7487, 0.2486, 0.0858], ["Ga", 0.5065, 0.492, 0.0848], ["Ga", 0.7529, 0.7457, 0.0881], ["As", 0.1296, 0.3844, 0.0493], ["As", 0.3674, 0.123, 0.0387], ["As", 0.1027, 0.8815, 0.0384], ["As", 0.3764, 0.6256, 0.0418], ["As", 0.6266, 0.3575, 0.0354], ["As", 0.8624, 0.1236, 0.0399], ["As", 0.6251, 0.8733, 0.0475], ["As", 0.8748, 0.6267, 0.0402], ["Ga", 0.0146, 0.254, 0.0088], ["Ga", 0.2015, 0.0305, 0.9952], ["Ga", 0.9426, 0.7967, 0.9912], ["Ga", 0.2491, 0.4971, 0.0024], ["Ga", 0.5235, 0.1956, 0.9892], ["Ga", 0.714, 0.9895, 0.9922], ["Ga", 0.5201, 0.7406, 0.0028], ["Ga", 0.7888, 0.4601, 0.9987], ["O", 0.7087, 0.7856, 0.6359], ["O", 0.4051, 0.4012, 0.4742], ["O", 0.472, 0.4046, 0.756], ["N", 0.5419, 0.7514, 0.9486], ["Tb", 0.171, 0.5268, 0.7353], ["N", 0.4446, 0.8155, 0.5644], ["Tb", 0.7076, 0.6988, 0.7937], ["O", 0.9305, 0.927, 0.6104], ["N", 0.8823, 0.5369, 0.8706], ["O", 0.0158, 0.7296, 0.946], ["N", 0.4926, 0.6762, 0.796], ["Tb", 0.8102, 0.9381, 0.8896], ["O", 0.1445, 0.923, 0.5322], ["O", 0.1844, 0.7008, 0.7789], ["O", 0.7131, 0.1966, 0.6243], ["O", 0.1111, 0.2915, 0.565], ["O", 0.8816, 0.1371, 0.5519], ["O", 0.3951, 0.9331, 0.7801], ["Tb", 0.9823, 0.2929, 0.5103], ["Tb", 0.0415, 0.8134, 0.7483], ["O", 0.021, 0.62, 0.7123], ["Tb", 0.1297, 0.2938, 0.6494], ["O", 0.7804, 0.5562, 0.9528], ["O", 0.9406, 0.8281, 0.6916], ["N", 0.7017, 0.9138, 0.5538], ["N", 0.0209, 0.4362, 0.7902], ["O", 0.8263, 0.8929, 0.9645], ["N", 0.336, 0.5993, 0.7044], ["O", 0.9169, 0.3616, 0.9713], ["Tb", 0.7539, 0.8343, 0.6982], ["Tb", 0.2994, 0.6753, 0.8356], ["O", 0.7028, 0.6677, 0.7241], ["Tb", 0.3213, 0.5399, 0.636], ["N", 0.176, 0.3427, 0.7127], ["Tb", 0.0386, 0.2581, 0.7505], ["Tb", 0.5336, 0.5535, 0.7156], ["O", 0.5368, 0.5157, 0.8868], ["Tb", 0.3471, 0.0932, 0.8226], ["O", 0.8647, 0.4193, 0.5537], ["O", 0.0371, 0.7103, 0.5573], ["Tb", 0.3335, 0.7796, 0.7347], ["Tb", 0.764, 0.5286, 0.5048], ["O", 0.8986, 0.7285, 0.7843], ["O", 0.4474, 0.8688, 0.6895], ["Tb", 0.7647, 0.0335, 0.5029], ["O", 0.9709, 0.222, 0.6859], ["Tb", 0.2559, 0.5181, 0.4955], ["N", 0.5728, 0.0395, 0.4886], ["Tb", 0.8101, 0.0427, 0.767], ["N", 0.0997, 0.1569, 0.9714], ["Tb", 0.5968, 0.1827, 0.894], ["N", 0.5303, 0.2457, 0.5624], ["Tb", 0.5044, 0.1901, 0.6378], ["O", 0.5553, 0.0003, 0.6255], ["Tb", 0.2834, 0.982, 0.653], ["O", 0.2606, 0.5575, 0.5604], ["Tb", 0.5135, 0.7973, 0.629], ["Tb", 0.4907, 0.0125, 0.5557], ["O", 0.6894, 0.6275, 0.5634], ["O", 0.1244, 0.5065, 0.6342], ["Tb", 0.172, 0.3436, 0.8359], ["N", 0.8286, 0.7102, 0.498], ["Tb", 0.0549, 0.702, 0.6515], ["O", 0.2378, 0.7635, 0.6252], ["Tb", 0.0402, 0.0661, 0.8349], ["O", 0.1315, 0.6912, 0.8682], ["Tb", 0.337, 0.2606, 0.737], ["Tb", 0.6235, 0.288, 0.7678], ["O", 0.3746, 0.1188, 0.6909], ["O", 0.3376, 0.3409, 0.6308], ["O", 0.8519, 0.0071, 0.8287], ["Tb", 0.0448, 0.0461, 0.5759], ["Tb", 0.3845, 0.4166, 0.9092], ["O", 0.6881, 0.7902, 0.8601], ["Tb", 0.9963, 0.0175, 0.6798], ["O", 0.4881, 0.2832, 0.9414], ["O", 0.5232, 0.6003, 0.6448], ["N", 0.0474, 0.2309, 0.8746], ["N", 0.3806, 0.8768, 0.4671], ["Tb", 0.0414, 0.5155, 0.5718], ["O", 0.2057, 0.0043, 0.8598], ["Tb", 0.8294, 0.3864, 0.8305], ["Tb", 0.7467, 0.0044, 0.6139], ["Tb", 0.3163, 0.2559, 0.5688], ["O", 0.6032, 0.189, 0.7072], ["O", 0.6406, 0.2993, 0.8382], ["O", 0.819, 0.2384, 0.7618], ["Tb", 0.4528, 0.9187, 0.9273], ["O", 0.5058, 0.0287, 0.8685], ["Tb", 0.2128, 0.1379, 0.9132], ["Tb", 0.5188, 0.2325, 0.4925], ["O", 0.1785, 0.879, 0.7042], ["Tb", 0.8399, 0.7654, 0.5728], ["O", 0.4763, 0.1619, 0.7776], ["O", 0.7968, 0.0275, 0.6885], ["Tb", 0.7311, 0.2741, 0.5632], ["N", 0.725, 0.2471, 0.494], ["O", 0.3252, 0.2506, 0.8741], ["O", 0.9961, 0.977, 0.8973], ["Tb", 0.2541, 0.7619, 0.5588], ["O", 0.9021, 0.6242, 0.6184], ["N", 0.728, 0.4413, 0.6857], ["Tb", 0.66, 0.6426, 0.9097], ["O", 0.8707, 0.3998, 0.4577], ["N", 0.7155, 0.4976, 0.7886], ["O", 0.5881, 0.5862, 0.4808], ["Tb", 0.7155, 0.5694, 0.6307], ["Tb", 0.9629, 0.5447, 0.9305], ["O", 0.2396, 0.4784, 0.948], ["O", 0.9979, 0.0184, 0.7556], ["Tb", 0.9368, 0.1891, 0.9283], ["Tb", 0.1413, 0.8503, 0.908], ["O", 0.6653, 0.9097, 0.7594], ["Tb", 0.0031, 0.6165, 0.8253], ["O", 0.3569, 0.0936, 0.6004], ["N", 0.9074, 0.9218, 0.4667], ["N", 0.2018, 0.2012, 0.7904], ["Tb", 0.5863, 0.7555, 0.5219], ["O", 0.3471, 0.1391, 0.5152], ["O", 0.776, 0.1239, 0.9023], ["N", 0.0664, 0.4796, 0.4961], ["O", 0.3823, 0.8117, 0.872], ["N", 0.1259, 0.088, 0.6355], ["Tb", 0.7782, 0.2468, 0.6842], ["Tb", 0.5188, 0.4891, 0.8199], ["Tb", 0.2439, 0.0154, 0.485], ["Tb", 0.8436, 0.5273, 0.7325], ["N", 0.592, 0.0629, 0.9615], ["O", 0.3204, 0.4844, 0.8438], ["N", 0.0951, 0.1479, 0.4634], ["Tb", 0.5167, 0.8613, 0.8275], ["Tb", 0.5091, 0.0208, 0.7297], ["O", 0.2124, 0.7021, 0.4839], ["Tb", 0.0263, 0.768, 0.4942], ["N", 0.2686, 0.9664, 0.9463]]}, "structure_after_r2scan": {"lattice_angstrom": [[11.336, 0.0, 0.0], [0.0, 11.336, 0.0], [0.0, 0.0, 32.457]], "sites_fractional": [["Ga", 0.9968, 0.0213, 0.4328], ["Ga", 0.1964, 0.2173, 0.4252], ["Ga", 0.0002, 0.485, 0.4411], ["Ga", 0.2882, 0.767, 0.4364], ["Ga", 0.4998, 0.963, 0.4437], ["Ga", 0.7667, 0.2746, 0.4386], ["Ga", 0.5029, 0.4925, 0.4412], ["Ga", 0.8082, 0.7862, 0.4454], ["As", 0.1213, 0.383, 0.3895], ["As", 0.3764, 0.1219, 0.3974], ["As", 0.132, 0.8785, 0.3949], ["As", 0.3822, 0.6188, 0.3944], ["As", 0.6253, 0.3771, 0.394], ["As", 0.8671, 0.1362, 0.3903], ["As", 0.6388, 0.8654, 0.3976], ["As", 0.8914, 0.6344, 0.3971], ["Ga", 0.9977, 0.2509, 0.3472], ["Ga", 0.2544, 0.0014, 0.35], ["Ga", 0.0064, 0.7543, 0.3499], ["Ga", 0.2549, 0.504, 0.3484], ["Ga", 0.4972, 0.25, 0.3509], ["Ga", 0.7466, 0.9983, 0.3503], ["Ga", 0.5075, 0.7505, 0.3511], ["Ga", 0.756, 0.5068, 0.3518], ["As", 0.125, 0.125, 0.3056], ["As", 0.375, 0.375, 0.3056], ["As", 0.125, 0.625, 0.3056], ["As", 0.375, 0.875, 0.3056], ["As", 0.625, 0.125, 0.3056], ["As", 0.875, 0.375, 0.3056], ["As", 0.625, 0.625, 0.3056], ["As", 0.875, 0.875, 0.3056], ["Ga", 0.0, 0.0, 0.262], ["Ga", 0.25, 0.25, 0.262], ["Ga", 0.0, 0.5, 0.262], ["Ga", 0.25, 0.75, 0.262], ["Ga", 0.5, 0.0, 0.262], ["Ga", 0.75, 0.25, 0.262], ["Ga", 0.5, 0.5, 0.262], ["Ga", 0.75, 0.75, 0.262], ["As", 0.125, 0.375, 0.2183], ["As", 0.375, 0.125, 0.2183], ["As", 0.125, 0.875, 0.2183], ["As", 0.375, 0.625, 0.2183], ["As", 0.625, 0.375, 0.2183], ["As", 0.875, 0.125, 0.2183], ["As", 0.625, 0.875, 0.2183], ["As", 0.875, 0.625, 0.2183], ["Ga", 0.0, 0.25, 0.1746], ["Ga", 0.25, 0.0, 0.1746], ["Ga", 0.0, 0.75, 0.1746], ["Ga", 0.25, 0.5, 0.1746], ["Ga", 0.5, 0.25, 0.1746], ["Ga", 0.75, 0.0, 0.1746], ["Ga", 0.5, 0.75, 0.1746], ["Ga", 0.75, 0.5, 0.1746], ["As", 0.125, 0.125, 0.131], ["As", 0.375, 0.375, 0.131], ["As", 0.125, 0.625, 0.131], ["As", 0.375, 0.875, 0.131], ["As", 0.625, 0.125, 0.131], ["As", 0.875, 0.375, 0.131], ["As", 0.625, 0.625, 0.131], ["As", 0.875, 0.875, 0.131], ["Ga", 0.9923, 0.0033, 0.0858], ["Ga", 0.2574, 0.2466, 0.0883], ["Ga", 0.9944, 0.5107, 0.0886], ["Ga", 0.2396, 0.7567, 0.0851], ["Ga", 0.4943, 0.0028, 0.0877], ["Ga", 0.7473, 0.2487, 0.0849], ["Ga", 0.5066, 0.4907, 0.0843], ["Ga", 0.7525, 0.7452, 0.0882], ["As", 0.1275, 0.3814, 0.05], ["As", 0.3636, 0.1159, 0.0418], ["As", 0.1011, 0.8754, 0.0389], ["As", 0.3734, 0.6237, 0.0425], ["As", 0.62, 0.3538, 0.034], ["As", 0.8638, 0.1209, 0.0404], ["As", 0.6257, 0.8748, 0.0484], ["As", 0.8702, 0.6225, 0.0404], ["Ga", 0.017, 0.2484, 0.0089], ["Ga", 0.2042, 0.0233, 0.9973], ["Ga", 0.9384, 0.7893, 0.9921], ["Ga", 0.2417, 0.4977, 0.003], ["Ga", 0.5077, 0.183, 0.9898], ["Ga", 0.7177, 0.9921, 0.9937], ["Ga", 0.5193, 0.739, 0.0054], ["Ga", 0.7888, 0.4515, 0.9986], ["O", 0.7112, 0.7686, 0.6348], ["O", 0.4057, 0.3898, 0.4715], ["O", 0.4698, 0.3927, 0.7577], ["N", 0.5436, 0.7433, 0.9514], ["Tb", 0.1764, 0.5114, 0.7367], ["N", 0.4427, 0.8056, 0.5627], ["Tb", 0.7095, 0.6836, 0.7955], ["O", 0.9334, 0.9175, 0.6113], ["N", 0.9037, 0.5123, 0.8719], ["O", 0.0121, 0.7233, 0.9471], ["N", 0.4971, 0.6638, 0.7981], ["Tb", 0.8094, 0.9315, 0.891], ["O", 0.1426, 0.9139, 0.5322], ["O", 0.1882, 0.6886, 0.7781], ["O", 0.7086, 0.1917, 0.6253], ["O", 0.1062, 0.2578, 0.5624], ["O", 0.8652, 0.1177, 0.5577], ["O", 0.3944, 0.9186, 0.7799], ["Tb", 0.9804, 0.2829, 0.5077], ["Tb", 0.0417, 0.799, 0.7484], ["O", 0.0284, 0.6061, 0.7123], ["Tb", 0.131, 0.2819, 0.6499], ["O", 0.7801, 0.545, 0.9522], ["O", 0.9332, 0.8104, 0.6928], ["N", 0.7001, 0.9015, 0.5534], ["N", 0.0213, 0.4206, 0.7892], ["O", 0.8261, 0.8904, 0.9665], ["N", 0.3383, 0.5836, 0.7043], ["O", 0.9182, 0.3537, 0.9732], ["Tb", 0.7463, 0.8243, 0.6975], ["Tb", 0.3043, 0.6781, 0.8353], ["O", 0.7039, 0.6573, 0.726], ["Tb", 0.3244, 0.5321, 0.6362], ["N", 0.1781, 0.3263, 0.7133], ["Tb", 0.0392, 0.2412, 0.7504], ["Tb", 0.5396, 0.5402, 0.7161], ["O", 0.5351, 0.4958, 0.8907], ["Tb", 0.35, 0.0817, 0.8233], ["O", 0.867, 0.412, 0.5531], ["O", 0.0378, 0.6992, 0.5558], ["Tb", 0.334, 0.7658, 0.7325], ["Tb", 0.761, 0.5208, 0.5043], ["O", 0.9026, 0.7013, 0.7835], ["O", 0.4573, 0.8527, 0.6893], ["Tb", 0.7662, 0.0246, 0.5028], ["O", 0.9702, 0.2081, 0.6849], ["Tb", 0.2573, 0.5084, 0.4922], ["N", 0.575, 0.0308, 0.4878], ["Tb", 0.8147, 0.0273, 0.7685], ["N", 0.1078, 0.151, 0.9731], ["Tb", 0.5937, 0.1795, 0.8951], ["N", 0.5318, 0.2371, 0.5613], ["Tb", 0.5048, 0.1811, 0.6376], ["O", 0.5561, 0.9899, 0.6249], ["Tb", 0.2868, 0.9714, 0.6512], ["O", 0.2572, 0.5415, 0.5574], ["Tb", 0.5162, 0.7845, 0.6272], ["Tb", 0.4903, 0.0019, 0.5549], ["O", 0.6889, 0.6173, 0.5625], ["O", 0.1257, 0.4908, 0.6335], ["Tb", 0.1728, 0.333, 0.8353], ["N", 0.8271, 0.7031, 0.4969], ["Tb", 0.0595, 0.6892, 0.6522], ["O", 0.2468, 0.7326, 0.6241], ["Tb", 0.0509, 0.0566, 0.8371], ["O", 0.1334, 0.7068, 0.8664], ["Tb", 0.3411, 0.246, 0.7365], ["Tb", 0.6252, 0.2769, 0.7692], ["O", 0.3732, 0.1016, 0.691], ["O", 0.3405, 0.3269, 0.6309], ["O", 0.8659, 0.9832, 0.8294], ["Tb", 0.0476, 0.0457, 0.5757], ["Tb", 0.372, 0.4137, 0.9097], ["O", 0.6925, 0.7777, 0.8623], ["Tb", 0.9944, 0.0016, 0.679], ["O", 0.4361, 0.2501, 0.9425], ["O", 0.5269, 0.588, 0.6451], ["N", 0.0607, 0.2203, 0.8763], ["N", 0.3792, 0.8713, 0.4656], ["Tb", 0.0416, 0.5071, 0.5711], ["O", 0.2128, 0.9981, 0.8653], ["Tb", 0.8339, 0.3717, 0.8307], ["Tb", 0.751, 0.0004, 0.6116], ["Tb", 0.3168, 0.2479, 0.5677], ["O", 0.5972, 0.1816, 0.7072], ["O", 0.6405, 0.2892, 0.8393], ["O", 0.8202, 0.2223, 0.764], ["Tb", 0.4588, 0.9102, 0.9272], ["O", 0.5145, 0.023, 0.8691], ["Tb", 0.238, 0.139, 0.9174], ["Tb", 0.5228, 0.2256, 0.4919], ["O", 0.1759, 0.8553, 0.7], ["Tb", 0.841, 0.756, 0.5729], ["O", 0.4801, 0.1468, 0.7784], ["O", 0.7927, 0.0167, 0.6899], ["Tb", 0.7331, 0.2674, 0.5637], ["N", 0.7344, 0.2382, 0.4938], ["O", 0.3334, 0.2489, 0.8692], ["O", 0.9949, 0.9791, 0.9018], ["Tb", 0.2532, 0.7475, 0.5573], ["O", 0.9065, 0.6127, 0.6178], ["N", 0.7289, 0.4323, 0.6879], ["Tb", 0.6545, 0.6339, 0.9114], ["O", 0.8674, 0.398, 0.4559], ["N", 0.716, 0.4842, 0.7905], ["O", 0.5847, 0.5767, 0.4803], ["Tb", 0.7187, 0.5583, 0.6304], ["Tb", 0.9702, 0.5314, 0.9334], ["O", 0.2231, 0.4816, 0.9487], ["O", 0.0005, 0.003, 0.7537], ["Tb", 0.9466, 0.1725, 0.9278], ["Tb", 0.1396, 0.8501, 0.912], ["O", 0.6645, 0.8979, 0.7627], ["Tb", 0.0134, 0.6036, 0.8265], ["O", 0.3573, 0.0848, 0.5991], ["N", 0.9074, 0.9162, 0.4655], ["N", 0.2003, 0.1833, 0.7913], ["Tb", 0.5881, 0.7488, 0.5203], ["O", 0.3494, 0.1304, 0.5138], ["O", 0.7761, 0.1193, 0.9009], ["N", 0.069, 0.4615, 0.4946], ["O", 0.3979, 0.8057, 0.8725], ["N", 0.129, 0.0754, 0.636], ["Tb", 0.7765, 0.236, 0.6853], ["Tb", 0.5163, 0.4753, 0.8217], ["Tb", 0.2413, 0.0076, 0.4845], ["Tb", 0.8496, 0.5204, 0.7341], ["N", 0.5955, 0.0635, 0.9627], ["O", 0.3126, 0.4859, 0.8464], ["N", 0.0925, 0.1415, 0.4619], ["Tb", 0.5285, 0.8561, 0.8261], ["Tb", 0.5126, 0.0081, 0.7296], ["O", 0.2106, 0.6936, 0.4819], ["Tb", 0.0261, 0.7636, 0.493], ["N", 0.2793, 0.96, 0.9496]]}, "definitions": "The barrier for holes is the channel's valence edge less the insulator's, and that for electrons is the insulator's conduction edge less the channel's. By our own rule, the glass's valence edge passes over one filled level for every 20 anions, which in oxides usually puts it 0.2 to 0.7 eV under the highest, and with nitrogen can put it further. Its conduction edge passes over up to as many empty levels that are spread over fewer than ten atoms.", "run_times": ["r²SCAN and HSE06 on the channel's crystal in our DFT code (8 atoms): 46 s on 16 vCPUs (Intel Xeon).", "melt, quench and vibrations of the glass with PET-MAD, 6 runs (99 atoms): 1,347 to 2,157 s each on 4 vCPUs (AMD EPYC).", "r²SCAN relaxation of the glass in our DFT code, 6 runs (99 atoms): 124 to 620 s each on 16 vCPUs (AMD EPYC, Intel Xeon).", "levels of the glass in our DFT code, once with HSE06 and twice with dielectric-dependent PBE0, 6 runs (99 atoms): 419 to 729 s each on 16 vCPUs (Intel Xeon).", "melt and quench of the insulator on the channel with PET-MAD, 10 runs (223 atoms): 815 to 1,514 s each on 16 vCPUs (AMD EPYC).", "r²SCAN relaxation of the stack in our DFT code, 10 runs (223 atoms): 268 to 580 s each on 16 vCPUs (AMD EPYC, Intel Xeon)."]}